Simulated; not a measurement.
{"formula": "InGa2Al2", "space_group": "P4/mbm", "property": "optical response and colour of a metal", "method": {"name": "r²SCAN", "program": "dft", "known_error": "In our tests on 21 metals, its reflectance near 633 nm missed the measured one by 4 percentage points in the median, but by 19 to 28 in copper, TiN and AuAl₂, and in an earlier test by 38 in VN."}, "notes": ["The spectrum is that of independent particles, without local fields or spin–orbit coupling. The free electrons' damping isn't calculated, but taken as 0.1 eV. The transitions between bands are smeared by 0.1 eV, and their lifetimes, which would smooth peaks and dips, are left out.", "A reflectance is a flat surface's at normal incidence, and the colour is that of its mirror reflection in daylight. They and ε are means over polarisations. The film is free-standing and has that mean ε, and the sunlight is AM1.5G. The sphere is far smaller than the wavelength, and a value for a range is a mean over photon energy.", "The lowest plasmon is taken as the first energy at which ε₁ rises through zero with an ε₂ under 2, or under 5 if that zero is sharp. The strongest peak of energy loss can lie far higher. Over 8 eV ε₁ often grazes zero, so the plasmon can be many eV wide, and another zero could have counted. Its energy hasn't been tested against measurement."], "values": {"unscreened_plasma_energy_of_free_electrons_eV": 9.14, "least_unscreened_plasma_energy_over_polarisations_eV": 7.94, "polarisation_of_plasmon_and_onset": "along c", "lowest_plasmon_eV": 13.4, "interband_onset_eV": null, "reflectance_percent": {"450 nm": 92, "550 nm": 92, "633 nm": 92, "650 nm": 92}, "permittivity_at_633_nm": {"ε1": -58, "ε2": 21}, "interband_ε2": {"0.5 eV": 191, "0.75 eV": 102, "1 eV": 67, "1.25 eV": 104, "1.5 eV": 53, "2 eV": 18, "3 eV": 5.6, "5 eV": 1.0}, "plasmonic_quality_−ε1/ε2_at_633_nm": 2.7, "colour_CIELAB": {"L*": 97, "a*": 0, "b*": 0, "C*": 0}, "sunlight_absorbed_by_an_opaque_piece_percent": 10, "daylight_through_a_10_nm_film_percent": 9, "width_of_hyperbolic_range_eV": 0.0, "absorption_of_a_small_sphere_in_water_um2_per_um3": {"400 to 700 nm": 2.3, "700 to 1350 nm": 0.75}, "mean_interband_ε2_from_800_to_2500_nm": 94}, "structure": {"cell": {"a": 8.075, "c": 2.908}, "sites": [["In", "2a", 0, 0, 0], ["Ga", "4h", 0.1638, 0.6638, 0.5], ["Al", "4g", 0.3692, 0.8692, 0]], "relaxed_in": "r²SCAN", "starting_structure": "a calculated one from the Alexandria database"}, "ground_state": {"method": "r²SCAN", "program": "dft", "energy_above_hull_meV_per_atom": 110, "magnetic_order": "none"}, "notes_on_the_results": {"notes": ["The free electrons' plasma energy is 9.14 eV (7.9 across c and 11.2 along c). The plasmon is given for light polarised along c, where the crystal conducts best. With the transitions between bands, the lowest plasmon lies at 13.40 eV, where that polarisation's ε₁ rises through zero and ε₂, with the free electrons' part, is 0.05.", "Up to 8 eV, the mean ε₂ of the transitions between bands has a local peak of 105 at 1.2 eV. For light polarised along c, the ε₂ of the transitions between bands is already over 1 at 0.3 eV, the lowest energy that is looked at, so no onset is given. But it falls under 1 higher up. Counting only energies below 5 eV, it stays there longest from 3.70 eV, and that stretch lasts up to 20 eV, as far as is looked. A clear window, in which it stays under 1 just above the plasmon, is looked for only where the plasmon lies under 5 eV.", "At 633 nm, depending on the polarisation, it reflects 89% across c and 97% along c, a contrast of 7 points by the unrounded values.", "The absorption of a small sphere of it in water has no strong, clear peak between 0.5 and 5 eV, but rises to 26 μm² per μm³ by 5 eV. The sphere's plasmon needs ε₁ near −3.5 and a small ε₂."]}, "run_times": {"this_property": ["r²SCAN single point with independent-particle optics (10 atoms, 324 k-points, 104 bands, k·p interpolation between the k-points): 3.0 min on 4 vCPUs (Intel Xeon)."]}}